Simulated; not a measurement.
{"formula": "La4PtAgAu2", "space_group": "R-3m", "property": "optical response and colour of a metal", "method": {"name": "r²SCAN", "program": "dft", "known_error": "In our tests on 21 metals, its reflectance near 633 nm missed the measured one by 4 percentage points in the median, but by 19 to 28 in copper, TiN and AuAl₂, and in an earlier test by 38 in VN."}, "notes": ["The spectrum is that of independent particles, without local fields or spin–orbit coupling. The free electrons' damping isn't calculated, but taken as 0.1 eV. The transitions between bands are smeared by 0.1 eV, and their lifetimes, which would smooth peaks and dips, are left out.", "A reflectance is a flat surface's at normal incidence, and the colour is that of its mirror reflection in daylight. They and ε are means over polarisations. The film is free-standing and has that mean ε, and the sunlight is AM1.5G. The sphere is far smaller than the wavelength, and a value for a range is a mean over photon energy.", "r²SCAN puts the filled d bands of Au too high, so any transitions from them begin too low, in a true metal by some tenths of an eV. r²SCAN misplaces the f levels of La, so the transitions from or to them are unreliable.", "The lowest plasmon is taken as the first energy at which ε₁ rises through zero with an ε₂ under 2, or under 5 if that zero is sharp. The strongest peak of energy loss can lie far higher. Over 8 eV ε₁ often grazes zero, so the plasmon can be many eV wide, and another zero could have counted. Its energy hasn't been tested against measurement."], "structure": {"cell": {"a": 5.306, "c": 26.001}, "sites": [["La", "6c", 0, 0, 0.1183], ["La", "6c", 0, 0, 0.3681], ["Pt", "3a", 0, 0, 0], ["Ag", "3b", 0, 0, 0.5], ["Au", "6c", 0, 0, 0.2395]], "relaxed_in": "r²SCAN", "starting_structure": "a calculated one from the Alexandria database"}, "values": {"unscreened_plasma_energy_of_free_electrons_eV": 4.36, "least_unscreened_plasma_energy_over_polarisations_eV": 4.15, "polarisation_of_plasmon_and_onset": "none, as they are those of the mean ε", "lowest_plasmon_eV": 11.47, "interband_onset_eV": null, "reflectance_percent": {"450 nm": 40, "550 nm": 58, "633 nm": 57, "650 nm": 57}, "permittivity_at_633_nm": {"ε1": -5.3, "ε2": 15}, "interband_ε2": {"0.5 eV": 48, "0.75 eV": 33, "1 eV": 27, "1.25 eV": 18, "1.5 eV": 15, "2 eV": 15, "3 eV": 6.8, "5 eV": 9.6}, "plasmonic_quality_−ε1/ε2_at_633_nm": 0.34, "colour_CIELAB": {"L*": 79, "a*": -3, "b*": 16, "C*": 16}, "sunlight_absorbed_by_an_opaque_piece_percent": 41, "daylight_through_a_10_nm_film_percent": 36, "width_of_hyperbolic_range_eV": 0.0, "absorption_of_a_small_sphere_in_water_um2_per_um3": {"400 to 700 nm": 27, "700 to 1350 nm": 7.2}, "mean_interband_ε2_from_800_to_2500_nm": 26}, "ground_state": {"method": "r²SCAN", "program": "dft", "energy_above_hull_meV_per_atom": 60, "magnetic_order": "none"}, "notes_on_the_results": {"notes": ["The free electrons' plasma energy is 4.36 eV (4.5 across c and 4.2 along c). The mean ε₁ first rises through zero at 2.98 eV, but with an ε₂ of 6.9 that is too damped to count as a plasmon. The lowest zero that is sharp, or has little loss, is the plasmon at 11.47 eV.", "Up to 8 eV, the mean ε₂ of the transitions between bands has a local peak of 9.6 at 5.0 eV. It is already over 1 at 0.3 eV, the lowest energy that is looked at, so no onset is given. A clear window, in which it stays under 1 just above the plasmon, is looked for only where the plasmon lies under 5 eV.", "Between 0.5 and 5 eV, a small sphere of it in water absorbs with its most prominent peak at 3.05 eV, where its cross-section for each volume is 37 μm² per μm³ and ε is −0.08 + 6.8i for the polarisation that absorbs most. By 5 eV that cross-section has risen further, to 47. The sphere's plasmon needs ε₁ near −3.5 and a small ε₂.", "From 2.94 eV to 3.06 eV, ε₁ is negative for one polarisation and positive for another. But to count as hyperbolic it has to be larger in size than ε₂ in both, and no such range is 0.05 eV wide. Within that stretch it comes nearest at 3.01 eV, where ε is 0.31 + 6.7i across c and −0.31 + 7.0i along c."]}, "run_times": {"this_property": ["r²SCAN single point with independent-particle optics (8 atoms, 256 k-points, 173 bands, k·p interpolation between the k-points): 1.7 min on 4 vCPUs (AMD EPYC)."]}}